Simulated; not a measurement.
{"formula": "Sc3Mg2", "space_group": "P4/mmm", "property": "surface energy and work function", "of": {"face": "(0 0 1)", "terminations": ["Mg, with Sc at 1.86 Å, Mg at 3.69 Å, Sc at 5.53 Å, Mg at 7.37 Å, Sc at 9.21 Å and Mg at 11.07 Å beneath it as cut", "Sc, with Sc at 2.00 Å and Sc at 3.99 Å beneath it as cut"]}, "method": {"name": "r²SCAN on a slab", "program": "dft", "known_error": "In our r²SCAN tests on four faces of Fe and Ni, work functions were 0.25 to 1.0 eV too low, and Fe's mean surface energy matched measurement; other magnets' are untested."}, "notes": ["The slab was started in the crystal's magnetic order, and no other was tried at the face.", "The surface stress is rough: in our test on one face of a metal, it went from 0.8 to 1.9 N/m with the mesh and the thickness.", "The moments are sizes, for each element's outermost atoms, however deep those lie. Each is within a sphere whose radius is about 0.4 of its atom's shortest bond, so a change in that bond at the face changes the value by that alone.", "The cut breaks 31.7 Sc–Mg (3.13 Å) bonds per nm², for the two new faces together.", "The slab's two sides differ, so its energy and stress are their means, and any pair of numbers is in the order of the terminations.", "The slab is bare and stoichiometric. A learned potential (PET-OMat) chose its cut and starting positions, from which r²SCAN relaxed it, with its middle held. A reconstruction may have been missed, and no other thickness was tried.", "The remaining notes are on the crystal's structure and ground state.", "r²SCAN can give a metal moments that are too large, or that the real one lacks, and can choose the wrong order."], "caution": "The crystal's structure or ground state is in some doubt; see the notes after the results.", "values": {"mean_surface_energy_J_per_m2": 1.02, "work_function_eV": [3.47, 2.93], "mean_tensile_surface_stress_averaged_over_directions_N_per_m": 1.6, "outer_atoms_move_out_from_slab_middle_A": [{"Mg": 0.06}, {"Sc": -0.1}], "moment_within_spheres_of_topmost_atoms_μB": [{"Sc": 0.24}, {"Sc": 0.5}], "their_moment_within_spheres_in_the_crystal_μB": [{"Sc": 0.16}, {"Sc": 0.43}]}, "structure": {"cell": {"a": 3.55, "c": 18.798}, "sites": [["Sc", "1a", 0, 0, 0], ["Sc", "1d", 0.5, 0.5, 0.5], ["Sc", "2g", 0, 0, 0.1955], ["Sc", "2g", 0, 0, 0.3938], ["Mg", "2h", 0.5, 0.5, 0.0978], ["Mg", "2h", 0.5, 0.5, 0.2944]], "relaxed_in": "r²SCAN", "starting_structure": "a calculated one from the Alexandria database", "slab": {"atoms": 10, "thickness_A": 18.8, "surface_cell": {"a": 3.55, "b": 3.55, "gamma": 90.0}}}, "ground_state": {"method": "r²SCAN", "program": "dft", "energy_above_hull_meV_per_atom": 12, "magnetic_order": "antiferromagnetic"}, "notes_on_the_results": {"notes": ["Another cut of this face gives 1.11 J/m², as the mean of its two sides.", "The remaining notes are on the crystal's structure and ground state.", "Against the structure on which the magnetic orders were first compared, the lowest one's relaxation strains the crystal by up to 2.5% and shifts atoms by up to 0.07 Å."]}, "run_times": {"this_property": ["The learned potential PET-OMat, first guess at the structure, which DFT may not use (10 atoms): 15 s on 4 vCPUs (Intel Xeon).", "The learned potential PET-OMat, screening and relaxations of candidate slabs, 3 runs (at most 96 atoms): from 36 s (1 face) to 2.9 min (15 faces) on 16 vCPUs, summing to 4.4 min.", "r²SCAN relaxation in a fixed cell, 5 runs (spin-polarised, cell with vacuum): from 18 s (10 atoms, 121 k-points, 4 steps) to 18 min (40 atoms, 22 k-points, 5 steps) on 16 vCPUs, summing to 39 min.", "r²SCAN single point, 8 runs (spin-polarised): from 18 s (10 atoms, 256 k-points, cell with vacuum) to 14 min (40 atoms, 48 k-points, cell with vacuum) on 16 vCPUs, summing to 30 min.", "Together these used 19 vCPU-hours.", "These runs were for 5 cuts of its faces together."]}}